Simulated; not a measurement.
{"formula": "RbKMn2Br6", "space_group": "C2/c", "property": "magnetic ground state among collinear orders", "method": {"name": "r²SCAN+U+rVV10 (U = 1.7 eV on Mn)", "program": "dft", "known_error": "On oxides and halides with a U in our tests, it told rightly whether a magnet has a net moment or is an antiferromagnet in 158 of 184, missed measured ordered moments by 0.3 μB on average, and gave an order to 10 of 11 that really have none."}, "notes": ["The moments are spins alone, and a site's is that within a sphere whose radius is about 0.4 of its atom's shortest bond.", "In our tests on five chlorides and bromides, the gap in r²SCAN with a U was up to 1.5 eV too narrow."], "caution": "Some of these results are doubtful; see the notes after them.", "structure": {"cell": {"a": 14.901, "b": 12.437, "c": 7.825, "beta": 105.47}, "sites": [["Rb", "4e", 0, 0.1782, 0.25], ["K", "4e", 0, 0.6026, 0.25], ["Mn", "8f", 0.2146, 0.0924, 0.741], ["Br", "8f", 0.1142, 0.4038, 0.1532], ["Br", "8f", 0.1359, 0.0418, -0.0093], ["Br", "8f", 0.1556, 0.2713, 0.6308]], "relaxed_in": "r²SCAN+U+rVV10 (U = 1.7 eV on Mn)", "starting_structure": "a calculated one from the Alexandria database"}, "values": {"magnetic_order": "antiferromagnetic", "kind_of_order_is_decided_in_this_method": true, "net_moment_μB_per_formula_unit": 0.0, "site_moments_μB": {"Mn": [4.4, -4.4]}, "list_of_orders": [{"order": "the ground state's order (spins opposed in all of the Mn–Mn pairs at 4.54 Å, all at 5.53 Å and none at 6.44 Å)", "energy_meV_per_magnetic_atom": -11.1}, {"order": "spins opposed in all of the Mn–Mn pairs at 4.54 Å, all at 5.53 Å and all at 6.44 Å", "energy_meV_per_magnetic_atom": -11.1}, {"order": "spins opposed in all of the Mn–Mn pairs at 4.54 Å, none at 5.53 Å and all at 6.44 Å", "energy_meV_per_magnetic_atom": -10.9}, {"order": "spins opposed in all of the Mn–Mn pairs at 4.54 Å, none at 5.53 Å and none at 6.44 Å", "energy_meV_per_magnetic_atom": -10.9}, {"order": "parallel spins", "energy_meV_per_magnetic_atom": 0}]}, "ground_state": {"method": "r²SCAN+U+rVV10", "program": "dft", "energy_above_hull_meV_per_atom": 75}, "notes_on_the_results": {"notes": ["By their coarse meshes of k-points, the list's energies can be several meV off.", "Spins are opposed in all of the Mn–Mn pairs at 4.54 Å and in all at 5.53 Å. The spins form alternating (001) layers, 3.8 Å apart.", "This is the lowest state found from 15 collinear starts. The list's distances and energies, per Mn, are from rougher runs with fewer k-points, on the structure relaxed from parallel spins. With the full k-points, and relaxed only where that promised a gain, this state lies 11.1 meV per Mn below parallel spins. The list leaves out further states, from −5.9 up."]}}